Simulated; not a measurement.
{"title": "Ge dissolved in Ti₂N", "series": ["Ge in conducting nitrides, between the sites", "Ge in conducting nitrides, on a metal's site", "Ge in conducting nitrides, on a non-metal's site", "Guests in Ti₂N, between the sites", "Guests in Ti₂N, on the N site", "Guests in Ti₂N, on the Ti site"], "method": "Plane-wave PAW DFT in our DFT code, in a neutral periodic cell of the ideal crystal, of fixed size, at 0 K, with no zero-point energy or spin–orbit coupling. The learned potential PET-MAD-S 1.6 proposed starting structures, and gives none of the values. r²SCAN relaxed them with quicker settings: a 2×2×2 k-mesh, a smearing of 0.2 eV, coarser grids, larger cores for a host's late metals, and plane waves that fade out around 390 eV. r²SCAN's energies are single points at those structures, on a 6×6×6 mesh (interpolated from a coarser one) with that cutoff at 510 eV and a search for lower electronic and magnetic states, and are extrapolated from a smearing of 0.1 eV to none. PBEsol, RPBE and optB86b-vdW gave single points on the coarse mesh, with spin only where r²SCAN has moments and with those structures stretched to each one's own lattice, and take r²SCAN's correction for the mesh.", "definitions": "A solution energy is that of putting one guest atom in the crystal, and is positive where that costs energy. The guest comes from diamond-cubic Ge. A removed host atom goes to a reservoir at either of two limits. Each is where the host meets that pure element (hexagonal close-packed Ti; N₂ gas) or, if that comes first, where the other element's vacancies cost nothing. Each method has its own limits, which are named as in r²SCAN. These are outer bounds, which ignore antisites, the host's other compounds and any that the guest would form. A relaxation volume is by how much the defect would swell the crystal at a fixed shape (which the bulk modulus also assumes), from the cell's pressure. The strain energy is roughly what that swelling would take off the solution energy, and hasn't been taken off. A route's highest saddle includes the making of any vacancy, and so is its activation energy in equilibrium, along its easiest direction. Routes and sites that aren't listed aren't compared, and may be lower.", "known_errors": "These solution energies haven't been checked against measurements. Interstitials' barriers in compounds haven't been checked against measurements. In compounds, activation energies were on average 51% off the measured ones, and 9 of 10 were too high. That misses our mark for the values. In tests, a final mesh 1.6 times as dense moved 9 solution energies by 0.03 eV on average (0.9% of their size, and 0.06 eV at most). Cells of twice the size moved 15 solution energies by 0.05 eV on average (1.4% of their size, and 0.19 eV at most). VASP in our DFT code's place moved 9 solution energies by 0.01 eV on average (0.3% of their size, and 0.03 eV at most).", "doubts": ["Some of these results are doubtful; see the notes after them."], "host": {"name": "Ti₂N", "structure": "anti-rutile", "space_group": "P4_2/mnm (136)", "r²SCAN lattice constants, Å": [4.935, 4.935, 3.023], "r²SCAN bulk modulus, GPa": 217, "supercell": "96 sites, at least 11.57 Å from their images", "formation energy, eV per atom": {"r²SCAN": -1.47, "PBEsol": -1.47, "RPBE": -1.18, "optB86b-vdW": -1.45}, "r²SCAN chemical potentials, in eV from the pure elements'": {"Ti-rich": {"Ti": 0.0, "N": -4.4}, "N-rich": {"Ti": -2.2, "N": 0.0}}}, "sites": {"on the Ti site": {"solution energy, eV": {"against pure Ti": {"r²SCAN": 3.83, "PBEsol": 3.52, "RPBE": 3.45, "optB86b-vdW": 3.52}, "Ti-rich": {"r²SCAN": 3.83, "PBEsol": 3.52, "RPBE": 3.45, "optB86b-vdW": 3.52}, "N-rich": {"r²SCAN": 1.63, "PBEsol": 1.31, "RPBE": 1.67, "optB86b-vdW": 1.34}}, "agreement": "r²SCAN, PBEsol, RPBE and optB86b-vdW put its value against pure Ti from 3.45 to 3.83 eV, a spread of 10% of r²SCAN's value.", "in r²SCAN": {"guest's nearest atoms' distances, Å": {"N": [2.06, 2.42, 2.42]}, "guest's moment, μB": 0.0, "relaxation volume, Å³": 2.4, "those distances in the perfect crystal, Å": {"N": [2.07, 2.07, 2.07]}, "guest's distance from the site, Å": 0.2, "largest move of a host atom, Å": 0.21, "strain energy of the fixed cell, eV": 0.0, "atoms around the guest (x y z from it, Å)": "N -1.45 -1.46 0.00; N 1.27 1.27 1.62; N 1.27 1.27 -1.62; Ti -2.32 -0.32 1.51; Ti -2.32 -0.32 -1.51; Ti -0.31 -2.32 1.51; Ti -0.31 -2.32 -1.51; Ti -0.30 2.57 1.50; Ti -0.30 2.57 -1.50; Ti 2.58 -0.31 1.50; Ti 2.58 -0.31 -1.50; Ti 0.15 0.15 3.00; Ti 0.15 0.15 -3.00; Ti 2.15 2.14 0.00"}}, "on the N site": {"solution energy, eV": {"against pure N": {"r²SCAN": 6.04, "PBEsol": 6.14, "RPBE": 5.29, "optB86b-vdW": 6.11}, "Ti-rich": {"r²SCAN": 1.63, "PBEsol": 1.72, "RPBE": 1.74, "optB86b-vdW": 1.75}, "N-rich": {"r²SCAN": 6.04, "PBEsol": 6.14, "RPBE": 5.29, "optB86b-vdW": 6.11}}, "agreement": "r²SCAN, PBEsol, RPBE and optB86b-vdW put its value against pure N from 5.29 to 6.14 eV, a spread of 14% of r²SCAN's value.", "in r²SCAN": {"guest's nearest atoms' distances, Å": {"Ti": [2.3, 2.31, 2.34, 2.34, 2.34, 2.34]}, "guest's moment, μB": 0.0, "relaxation volume, Å³": 19.8, "those distances in the perfect crystal, Å": {"Ti": [2.07, 2.07, 2.07, 2.07, 2.07, 2.07]}, "guest's distance from the site, Å": 0.0, "largest move of a host atom, Å": 0.28, "strain energy of the fixed cell, eV": 0.23, "atoms around the guest (x y z from it, Å)": "Ti -1.63 -1.63 0.00; Ti 1.63 1.63 0.00; Ti 1.08 -1.08 1.77; Ti 1.08 -1.08 -1.77; Ti -1.08 1.08 -1.77; Ti -1.08 1.08 1.77; N 0.00 0.00 3.12; N 0.00 0.00 -3.12"}}, "added, as an interstitial": {"solution energy, eV": {"r²SCAN": 3.57, "PBEsol": 3.35, "RPBE": 3.5, "optB86b-vdW": 3.29}, "agreement": "r²SCAN, PBEsol, RPBE and optB86b-vdW put it from 3.29 to 3.57 eV, a spread of 8% of r²SCAN's value.", "in r²SCAN": {"form": "The guest is on a site of N, 0.13 Å from its centre. An atom of N (3.1 Å from the guest) lies off the sites, 1.96 Å from an atom of Ti.", "guest's nearest atoms' distances, Å": {"Ti": [2.29, 2.3, 2.32, 2.33, 2.37, 2.37]}, "guest's moment, μB": 0.0, "relaxation volume, Å³": 21.4, "atoms around the guest (x y z from it, Å)": "Ti -0.93 1.09 1.79; Ti -1.55 -1.69 -0.03; Ti -0.91 1.10 -1.83; Ti 1.86 1.40 -0.11; Ti 1.05 -1.23 -1.73; Ti 1.13 -1.18 1.72; N 2.61 -0.06 -1.59; N 0.12 -0.06 3.10; N 0.12 -0.07 -3.14", "strain energy of the fixed cell, eV": 0.26}}}, "compared": {"Ti-rich": {"lowest of these sites": {"r²SCAN": "N site", "PBEsol": "N site", "RPBE": "N site", "optB86b-vdW": "N site"}, "each route's highest saddle over the guest on its lowest site, eV": {"as an interstitial": {"r²SCAN": 2.18, "PBEsol": 1.84, "RPBE": 1.97, "optB86b-vdW": 1.74}, "by Ti vacancies": {"r²SCAN": 7.48, "PBEsol": 7.4, "RPBE": 6.54, "optB86b-vdW": 7.11}}, "lowest of these routes": {"r²SCAN": "as an interstitial", "PBEsol": "as an interstitial", "RPBE": "as an interstitial", "optB86b-vdW": "as an interstitial"}}, "N-rich": {"lowest of these sites": {"r²SCAN": "Ti site", "PBEsol": "Ti site", "RPBE": "Ti site", "optB86b-vdW": "Ti site"}, "each route's highest saddle over the guest on its lowest site, eV": {"as an interstitial": {"r²SCAN": 2.18, "PBEsol": 2.25, "RPBE": 2.04, "optB86b-vdW": 2.16}, "by Ti vacancies": {"r²SCAN": 3.07, "PBEsol": 3.4, "RPBE": 3.06, "optB86b-vdW": 3.17}}, "lowest of these routes": {"r²SCAN": "as an interstitial", "PBEsol": "as an interstitial", "RPBE": "as an interstitial", "optB86b-vdW": "as an interstitial"}}}, "notes_on_the_results": {"doubts": ["With the quicker settings r²SCAN also found a structure 0.17 eV under the lowest interstitial, in which the defect has come apart or disordered the host. It isn't counted.", "The route as an interstitial has doubts, which its own record lists.", "The route by Ti vacancies has doubts, which its own record lists."]}, "run_times": ["r²SCAN relaxation of the perfect supercell, in our DFT code (96 atoms): 59 s on 16 vCPUs (AMD EPYC).", "r²SCAN single points at the full cutoff, on the fine mesh with a search for lower electronic states, and on the coarse mesh, in our DFT code, 7 runs (96 to 97 atoms): 475 to 1,086 s each on 16 vCPUs (AMD EPYC, Intel Xeon).", "single points in PBEsol, RPBE, optB86b-vdW, in our DFT code, 4 runs (96 to 97 atoms): 85 to 804 s each on 8 vCPUs (AMD EPYC, Intel Xeon).", "relaxations of a reference crystal or molecule in each functional, in our DFT code, 8 runs (2 to 8 atoms): 7 to 43 s each on 8 vCPUs (AMD EPYC).", "a search for single sites' forms with the learned potential PET-MAD-S 1.6, which only proposes structures, 2 runs (96 atoms): 82 to 100 s each on 4 vCPUs (AMD EPYC).", "r²SCAN relaxations of one site, in our DFT code, 2 runs (96 atoms): 160 to 213 s each on 8 vCPUs (Intel Xeon).", "a search for forms and paths with the learned potential PET-MAD-S 1.6, which only proposes structures (97 atoms): 1,382 s on 8 vCPUs (AMD EPYC).", "a stretch of the search for the lowest path, which is many r²SCAN relaxations and elastic bands, in our DFT code, 2 runs (97 atoms): 1,623 to 2,748 s each on 16 vCPUs (AMD EPYC, Intel Xeon)."]}